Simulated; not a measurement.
{"formula": "Pd15PtZn4", "space_group": "P4/mmm", "property": "relaxed structure and formation energy", "method": {"name": "r²SCAN", "program": "dft", "known_error": "On alloys and other crystals with few anions or none in our tests, it missed measured formation enthalpies by 0.05 eV per atom and volumes by 1.5% on average. Its competing phases and elements may have used any of our builds. Put on one zero, their energies agreed within 0.13 meV per atom in nine of ten, but about one magnetic run in fifty ended in another state."}, "notes": ["A learned potential took the relaxation's first steps, and DFT finished it. No distortion of lower symmetry was looked for, except any that an order of spins or orbitals brings, so the crystal may be unstable against one.", "The values with spin–orbit coupling rest on a further run, with no atom moved. All the others leave it out.", "The hull is built from a list of measured and predicted phases of these elements, in the same method. Most of those were relaxed by a learned potential and then loosely by DFT, which in a few left the potential's cell as it was.", "In our tests the cohesive energies of 22 transition metals missed by 0.4 eV per atom on average, and a compound carries its elements' errors in proportion.", "The states at the Fermi level are averaged over about 0.1 eV.", "A label such as Pd1 counts that element's sites, in the structure's order.", "The formation energy is relative to fcc Pd (ferromagnetic in r²SCAN, unlike the real metal; the moments lower that metal by about 10 meV per Pd atom), fcc Pt and hcp Zn.", "Our list of phases has no other structure of this formula, so none was compared."], "values": {"formation_energy_eV_per_atom": -0.263, "energy_above_hull_meV_per_atom": 34, "cohesive_energy_eV_per_atom": 3.92, "band_gap_eV": 0.0, "states_at_fermi_level_per_eV_per_atom": 1.2, "unenhanced_sommerfeld_coefficient_mJ_per_K2_per_mol_of_atoms": 2.84, "density_g_per_cm3": 11.67, "volume_Å3_per_atom": 14.6, "magnetic_order": "none", "formation_energy_with_spin_orbit_eV_per_atom": -0.264, "band_gap_with_spin_orbit_eV": 0.0, "states_at_fermi_level_with_spin_orbit_per_eV_per_atom": 1.17, "dimensions_of_bonding": 3, "is_polar": false, "nearest_neighbours_Å": {"Pd–Pd": 2.73, "Pd–Zn": 2.73, "Pd–Pt": 2.74}, "neighbours": {"Pd1": "4 Pt at 2.74 Å and 8 Pd at 2.79 Å [cuboctahedron]", "Pd2, Pd3, Pd4 and Pd6": "8 Pd at 2.73 to 2.74 Å and 4 Zn at 2.74 Å [cuboctahedron]", "Pd5": "2 Zn at 2.73 Å, 8 Pd (2 at 2.73, 4 at 2.74 and 2 at 2.79 Å) and 2 Pt at 2.79 Å [cuboctahedron]", "Pt": "12 Pd (4 at 2.74 and 8 at 2.79 Å) [cuboctahedron]", "Zn1 and Zn2": "12 Pd at 2.73 to 2.74 Å [cuboctahedron]"}, "shortest_distances_of_other_pairs_Å": {"Zn–Zn": 3.87, "Pt–Pt": 3.87, "Pt–Zn": 3.93}, "lowest_mixture_of_other_formulas": [{"formula": "Pd6PtZn", "space_group": "Fm-3m", "share_of_atoms": 0.4, "formation_energy_eV_per_atom": -0.2, "structure_is_by_analogy": true}, {"formula": "Pd2Zn", "space_group": "Pnma", "share_of_atoms": 0.375, "formation_energy_eV_per_atom": -0.48, "structure_is_from": "the Materials Project"}, {"formula": "Pd8Zn", "space_group": "I4/mmm", "share_of_atoms": 0.225, "formation_energy_eV_per_atom": -0.166, "structure_is_from": "OQMD"}], "energy_above_that_mixture_meV_per_atom": 34}, "structure": {"cell": {"a": 3.872, "c": 19.478}, "sites": [["Pd", "1a", 0, 0, 0], ["Pd", "2e", 0, 0.5, 0.5], ["Pd", "2g", 0, 0, 0.2018], ["Pd", "2g", 0, 0, 0.4004], ["Pd", "4i", 0, 0.5, 0.1031], ["Pd", "4i", 0, 0.5, 0.301], ["Pt", "1c", 0.5, 0.5, 0], ["Zn", "2h", 0.5, 0.5, 0.2018], ["Zn", "2h", 0.5, 0.5, 0.4004]], "relaxed_in": "r²SCAN", "before_relaxation": {"source": "a calculated one from the Alexandria database", "space_group": "P4/mmm", "cell": {"a": 3.916, "c": 19.651}, "sites": [["Pd", "1a", 0, 0, 0], ["Pd", "2e", 0, 0.5, 0.5], ["Pd", "2g", 0, 0, 0.2016], ["Pd", "2g", 0, 0, 0.4004], ["Pd", "4i", 0, 0.5, 0.1027], ["Pd", "4i", 0, 0.5, 0.3009], ["Pt", "1c", 0.5, 0.5, 0], ["Zn", "2h", 0.5, 0.5, 0.2018], ["Zn", "2h", 0.5, 0.5, 0.4003]]}}, "notes_on_the_results": {"notes": ["No lower state came from starting with parallel or opposed spins. The first, coarse run had moments, which died in the relaxation."]}, "run_times": {"relaxation_and_ground_state": ["The learned potential PET-MAD, first guess at the structure, which DFT may not use (20 atoms): 14 s on 4 vCPUs (AMD EPYC).", "r²SCAN single point, 3 runs (20 atoms): from 19 s (128 k-points, light settings) to 31 s (36 k-points, spin-polarised) on 4 vCPUs (Intel Xeon), summing to 75 s.", "r²SCAN single point, 19 runs: from 17 s to 86 s (both of those: 20 atoms, 128 k-points, spin-polarised, light settings) on 16 vCPUs (Intel Xeon), summing to 12 min.", "r²SCAN relaxation, 3 runs (20 atoms, 4 steps): from 35 s to 67 s (both of those: 128 k-points, spin-polarised) on 16 vCPUs (Intel Xeon), summing to 2.6 min.", "r²SCAN single point with band energies (20 atoms, 144 k-points, bands at 111 k-points): 45 s on 16 vCPUs (Intel Xeon).", "r²SCAN single point with density of states (20 atoms, 98 k-points, 784-point k-mesh for the density of states): 19 s on 16 vCPUs (Intel Xeon).", "r²SCAN+SOC single point with density of states (20 atoms, 98 k-points, 784-point k-mesh for the density of states): 2.1 min on 16 vCPUs (Intel Xeon).", "Together these used 4.9 vCPU-hours."]}}